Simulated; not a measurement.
{"formula": "CaZnGe", "space_group": "P6_3/mmc", "property": "orbital make-up of the electronic states", "method": {"name": "r²SCAN, with Löwdin's projections of the states", "program": "our DFT code", "known_error": "In our tests on 61 crystals, our DFT code and VASP agreed within 0.05 eV on a centre and 1 point on a share nine times in ten, but another choice of orbitals often changes a share by 10 to 60% of itself, and typically moves a centre by 0.1 eV, or by 0.3 for an early metal's d and 0.7 for a metal's p."}, "notes": ["Our DFT code projects the states on free atoms' orbitals, made orthogonal by Löwdin's method, and our own script averages over energy, so counts and shares are approximate.", "A shell's centre is the mean energy of the middle 80% of its filled states, over all its element's atoms, and its marks are the means around their 10% and 90% points. Its count includes its share of the bonds, so a formally empty shell has one too.", "In our tests against measurement (in arXiv:1505.05245 and arXiv:2007.11150), r²SCAN put the d states of Zn and Cd 1.6 to 3.2 eV too high.", "Energies are from the Fermi level, and states are counted down to −17 eV. A shell may have gaps between its marks, so its centre is a mean and needn't be a level. Weight in a distant band can pull a mark far out, and the centre too.", "Densities of states are of both spins, and are converged to about 5%, except beside narrow peaks and in dips. Those at the Fermi level are averaged over about 0.1 eV, so beside a steep edge they take in its tail.", "The rest of the states lies in shells that aren't named, such as most elements' outer s, or in no orbital, as between the atoms. Most metals' empty p shells aren't projected on, so their neighbours' counts and shares take in part of that weight.", "The empty d shell of Ca is projected on for the shares, and not for the counts.", "The d shell of Ca is wide enough to take in part of the neighbours' states, so its weight at the Fermi level can be too high.", "The remaining notes are on the crystal's structure and ground state.", "A crystal with this formula and space group has been made, but this one began from another, predicted structure, and needn't have the same arrangement of atoms."], "structure": {"cell": {"a": 4.222, "c": 17.044}, "sites": [["Ca", "2a", 0, 0, 0], ["Ca", "2b", 0, 0, 0.25], ["Zn", "4f", "1/3", "2/3", 0.1254], ["Ge", "4f", "1/3", "2/3", 0.6224]], "relaxed_in": "r²SCAN", "starting_structure": "a calculated one from the Alexandria database"}, "values": {"filled_shells": {"Zn 3d": {"electrons_per_atom": 10.0, "centre_eV": -7.58, "lower_mark_eV": -7.8, "upper_mark_eV": -7.3}, "Ge 4s": {"electrons_per_atom": 1.7, "centre_eV": -8.53, "lower_mark_eV": -9.8, "upper_mark_eV": -4.1}, "Ge 4p": {"electrons_per_atom": 4.3, "centre_eV": -2.2, "lower_mark_eV": -5.2, "upper_mark_eV": -0.6}}, "states_at_the_fermi_level_per_eV_per_atom": 0.23, "mean_states_per_eV_per_atom_in_ranges_from_the_fermi_level": {"−1.5 to 0 eV": 0.44, "−0.3 to 0 eV": 0.18, "0 to 0.3 eV": 0.26, "0 to 1.5 eV": 0.3}, "shares_at_the_fermi_level_percent": {"Ca 3d": 41, "Ge 4p": 25, "Zn 3d": 1, "the rest": 32}, "states_at_the_fermi_level_per_eV_per_atom_of_its_element": {"Ca 3d": 0.29, "Zn 3d": 0.008, "Ge 4s": 0.003, "Ge 4p": 0.18}}, "ground_state": {"method": "r²SCAN", "program": "our DFT code", "energy_above_hull_meV_per_atom": 28, "magnetic_order": "none"}, "notes_on_the_results": {"notes": ["Within 1.5 eV of the Fermi level the density of states, per eV and atom and averaged over about 0.1 eV, is highest (0.70) at the lower end of that range. Within 1.5 eV of the Fermi level it is lowest (0.17) at −0.20 eV.", "The remaining notes are on the crystal's structure and ground state.", "The crystal lies 28 meV per atom above another structure of this formula, one from the Materials Project in space group P6_3/mmc too but with its atoms arranged differently."]}, "run_times": {"this_property": ["Our DFT code, r²SCAN single point with density of states, 2 runs (12 atoms, 300 k-points, 1,296-point k-mesh for the density of states): 35 s each on 16 vCPUs (Intel Xeon).", "Of these, the runs added for the analysis of the shells (methods run: r²SCAN) used 9.3 vCPU-minutes.", "Of these, the runs added for the analysis of the Fermi level (methods run: r²SCAN) used 9.3 vCPU-minutes.", "A calculation may also rest on runs that weren't added for it."]}}